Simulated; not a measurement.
{"fragment": "Si(CH3)(OC(CH3)(CHC(CH3)(O)))", "formula": "SiC6H10O2", "face": "Pt(111)", "about": "Part of a network of reactions for the thermal atomic layer deposition of Pt on itself. The slab was cut from the crystal at rev-vdW-DF2's lattice (a = 3.954 Å), and is 6.8 Å thick, with its lowest 50% of atoms held. In rev-vdW-DF2's tests of this slab with Cl, CO and an adatom, a finer k-mesh than the energies' moved an energy of adsorption by up to 0.02 eV (1.5%), a wider cell (where the site was the same) by 0.03 eV (1.7%), and more held layers by 0.04 eV (2.7%), where the percentages are of those energies' mean size.", "method": "Plane-wave PAW DFT. rev-vdW-DF2 made the structures and vibrations, from starts that learned potentials proposed, and r²SCAN+rVV10, optB88-vdW and RPBE are single points on those structures. optB88-vdW is close kin to rev-vdW-DF2, so their agreement shows little, and RPBE has no dispersion, so it binds large fragments too weakly. A star marks what is adsorbed. Each fragment is alone in its cell on a clean face, where a film that grows is crowded and rough. Energies are electronic, with no zero-point energy unless they say so. The slab is Pt76, with its lowest 38 atoms held, in a cell of 1.29 nm² by 25 Å, with a dipole correction. Its k-mesh is 2×2 shifted for structures and 3×3 shifted for energies, which are extrapolated from a Gaussian smearing of 0.2 eV. Each energy had a search for lower electronic states. rev-vdW-DF2's also tested for a magnet, and the other methods have spin only where it found one. Free molecules and solids were relaxed in rev-vdW-DF2 too, in cells and meshes of their own, and each method has one cutoff for them and the slab. Atoms count as bonded within 1.22 times the sum of their covalent radii plus 0.1 Å, and hollows of different stacking aren't told apart. Wavenumbers are with the slab held still, so by the reduced mass the stretch of a bond to one of its atoms is too low, by up to about half where that atom is much the lighter.", "search": "The learned potential PET-MAD relaxed 112 starts, which were made by docking it at random sites. It then tried 96 changes to the lowest. Another learned potential relaxed 144 more starts. DFT relaxed 5 of the proposed structures.", "known_errors": ["Against 9 binding energies of H, O and small molecules on Ru, Rh and Ir, derived from measurements, the mean absolute error was 0.33 eV (29% of the mean size) in rev-vdW-DF2, 0.49 (43%) in r²SCAN+rVV10, 0.33 (29%) in optB88-vdW and 0.29 (25%) in RPBE. In rev-vdW-DF2, all of them were too strong. RPBE's error is mostly that of NH₃ and two alkanes, which it binds too weakly or not at all. In rev-vdW-DF2, 7 differences between them of over 0.2 eV (0.61 on average) were 25% off, and 100% had the right sign. So rev-vdW-DF2 missed our pass mark (0.2 eV and 25%, with differences under 50% off and 85% right in sign). Trends between faces are barely tested. No measured case had a halogen, a precursor or a large ligand, or was on Mo or a compound.", "A random 75 early fragments were searched again, about three times as hard and from another seed. In rev-vdW-DF2 that found a state over 0.1 eV lower (3% of a mean formation energy) in 6 of them, by at most 0.8 eV. The larger ones among them had had about 50 to 65 starts on PET-MAD, where later ones have 112."], "first_starts_that_became_something_else_on_PET-MAD": {"cyclo[C(CH3)CHC(CH3)OSi(CH3)O]*": 25, "Si(CH(C(CH3)(O))2)(CH3)*": 1}, "formation_energy_eV": {"reaction": "6 CH4(g) + SiH4(g) + 2 H2O(g) → Si(CH3)(OC(CH3)(CHC(CH3)(O)))* + 11 H2(g)", "rev-vdW-DF2": 1.87, "r²SCAN+rVV10": 1.95, "optB88-vdW": 1.79, "RPBE": 5.07, "range": "3.28 eV, 123% of their mean size (0.16 eV without RPBE)", "signs": "agree"}, "in_rev-vdW-DF2": {"bonded": "Si to 3 Pt; C to 1 Pt (×2); O to 1 Pt", "bonds_to_the_slab_Å": {"Si5–Pt(s)": [2.32, 2.33, 2.9], "C7–Pt(s)": [2.11], "C12–Pt(s)": [2.14], "O19–Pt(s)": [2.2]}, "own_bonds_Å": {"C1–Si5": 1.87, "Si5–O6": 1.67, "O6–C7": 1.41, "C7–C8": 1.52, "C7–C12": 1.53, "C12–C14": 1.47, "C14–C15": 1.5, "C14–O19": 1.26}, "bader_charge_e": 0.99, "bader_charges_e": {"C1": -0.72, "Si5": 2.44, "O6": -1.31, "C7": 0.46, "C8": 0.03, "C12": -0.06, "C14": 0.82, "C15": 0.01, "O19": -1.05}, "work_function_eV": {"clean": 5.95, "with_it": 4.8}, "d_band_centre_of_the_bonded_atoms_when_clean_eV": -2.18, "largest_move_of_a_slab_atom_Å": 0.18, "wavenumbers_cm-1": "53 81 88 98 105 120 136 170 198 218 244 255 265 275 294 309 400 460 484 492 595 614 703 726 729 792 797 906 936 953 971 987 1024 1078 1119 1176 1219 1307 1335 1346 1380 1391 1394 1414 1416 1422 1485 2908 2934 2937 2999 3005 3008 3017 3028 3053 3059", "poses_and_their_eV_above_it_on_the_structures_mesh": [["Si to 3 Pt; C to 1 Pt (×2); O to 1 Pt", 0.0], ["Si to 3 Pt; C to 1 Pt (×2); O to 1 Pt", 0.11], ["Si to 3 Pt; C to 1 Pt (×2); O to 1 Pt", 0.14], ["Si to 3 Pt; C to 1 Pt (×3); O to 1 Pt", 0.27]], "structure_Å": "C1 0.00 0.00 3.24; H2 0.87 -0.39 3.80; H3 -0.58 -0.84 2.84; H4 -0.63 0.58 3.93; Si5 0.61 1.13 1.89; O6 1.34 2.34 2.79; C7 2.10 3.39 2.23; C8 1.73 4.65 3.01; H9 0.64 4.79 2.95; H10 2.00 4.49 4.07; H11 2.23 5.55 2.64; C12 3.57 2.96 2.18; H13 3.71 2.02 2.72; C14 4.56 3.98 2.56; C15 5.64 3.61 3.54; H16 6.06 2.63 3.28; H17 6.42 4.38 3.55; H18 5.19 3.53 4.54; O19 4.51 5.17 2.14; Pt(s) 2.00 0.75 0.07; Pt(s) -0.28 -0.85 -0.01; Pt(s) -0.64 1.96 0.12; Pt(s) 1.66 3.65 0.17; Pt(s) 4.19 2.52 0.17; Pt(s) 3.91 5.36 0.03"}, "run_times": ["a search for a fragment's poses with the learned potential PET-MAD (95 atoms): 802 s on 16 vCPUs (AMD EPYC).", "relaxations with a learned potential, and not DFT (95 atoms): 49 s on one shared H100.", "rev-vdW-DF2 relaxation of a slab, 6 runs (76 to 95 atoms): 85 to 636 s each on 16 vCPUs (AMD EPYC, Intel Xeon).", "rev-vdW-DF2 single point on a slab, with a search for lower electronic states, 3 runs (76 to 95 atoms): 26 to 490 s each on 16 vCPUs (AMD EPYC).", "r²SCAN+rVV10 single point on a slab, with a search for lower electronic states, 2 runs (76 to 95 atoms): 201 to 498 s each on 16 vCPUs (AMD EPYC, Intel Xeon).", "optB88-vdW single point on a slab, with a search for lower electronic states, 2 runs (76 to 95 atoms): 106 to 190 s each on 16 vCPUs (AMD EPYC, Intel Xeon).", "RPBE single point on a slab, with a search for lower electronic states, 2 runs (76 to 95 atoms): 55 to 88 s each on 16 vCPUs (AMD EPYC, Intel Xeon).", "rev-vdW-DF2 force constants of an adsorbate by finite differences in the DFT code, 4 runs (95 atoms): 540 to 2,019 s each on 16 vCPUs (AMD EPYC, Intel Xeon)."]}